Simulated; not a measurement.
{"material": "amorphous Zr₀.₈Sm₀.₂O₁.₃₈N₀.₃₅ on 4H-SiC", "family": "amorphous insulators on GaN and silicon carbide", "design": {"channel": "4H-SiC", "host": "Zr", "guest": "Sm", "share": 0.2, "nitrogen": 0.2}, "what": "one periodic stack of amorphous Zr₀.₈Sm₀.₂O₁.₃₈N₀.₃₅ and 4H-SiC(0001), with two interfaces", "formula": "Sm7Zr28C120H24N15O56Si120", "method": "Quenched from the melt with the learned potential PET-MAD, and partly relaxed in r²SCAN (our DFT code) with the channel's inner planes held. The barriers use this stack's line-up, HSE06 edges for the channel, and dielectric-dependent PBE0 edges for the vibrating glass. The channel is two mirrored halves, whose backs are capped with hydrogen and face each other across a gap.", "check_against_measurements": {"summary": "Barriers for holes were compared with 18 photoemission values from three groups, mostly of simple oxides on GaN. A change of insulator within one group's values was 0.63 eV off, against 1.03 eV for predicting no change, but among the metal oxides alone it was hardly better than predicting no change. Barriers for electrons failed the same check (1.6 eV off, no better than no change), and oxynitrides, the interface's own dipole and the other properties are unchecked.", "properties": {"barrier for holes": {"bar": "missed, with an error in a change of 0.63 eV, where 0.5 was allowed and predicting no change gives 1.03", "least_change_taken_as_resolved": "0.65 eV"}}, "failed": {"barrier for electrons": "an error in a change of 1.63 eV, against a bar of 0.50 and 1.60 for predicting no change"}}, "known_limit": "Against 12 measured cases on GaN and SiC, ten of this method's conduction edges were within about 0.8 eV, as often high as low. MgO's was about 3 eV too low, and that of an oxide of Al and Ti 1.5 eV too high. So a change in the barrier for electrons between insulators was no better than predicting none. Where our DFT code holds a lanthanide's 4f shell in the core, it uses pslibrary's PAW files with an added f projector. That projector was set by agreement with VASP, so a repeat in VASP isn't wholly independent.", "caveats": ["The learned potential treated Sm as Y. DFT has Sm with its 4f shell in the core, so the edges leave out any 4f levels.", "By our own rule, a cell is partly crystallised if its cations' strongest Bragg peak is over half a perfect crystal's. Glassy ones have 0.15 to 0.4 of it, and some lie between.", "The hybrid's gaps of these glasses can miss those of real films by about 2 eV either way. Silica's is 9.9 eV against a measured 8.9 (Afanas'ev and Stesmans, 2000), and MgO's barriers on GaN are 2.3 eV for holes and 0.1 for electrons, against a measured 1.2 and 2.8 (Supardan and colleagues, 2019)."], "quench_ps": 13.8, "partly_crystallised": false, "strongest_bragg_peak_of_the_cations": 0.3, "barriers_ev": {"electrons": -0.04, "holes": 1.09}, "r2scan_gap_at_one_k_point_ev": 1.599, "largest_force_left_ev_angstrom": 0.07, "structure_from_learned_potential": {"lattice_angstrom": [[9.228, 5.328, 0.0], [-9.228, 5.328, 0.0], [0.0, 0.0, 44.307]], "sites_fractional": [["Si", 0.999, 0.4985, 0.619], ["Si", 0.1616, 0.831, 0.6174], ["Si", 0.0034, 0.9971, 0.6179], ["Si", 0.1639, 0.329, 0.6178], ["Si", 0.3316, 0.6702, 0.6163], ["Si", 0.3369, 0.1739, 0.6189], ["Si", 0.4999, 0.4995, 0.6188], ["Si", 0.6647, 0.8324, 0.6228], ["Si", 0.4977, 0.9996, 0.6191], ["Si", 0.668, 0.3317, 0.6171], ["Si", 0.8309, 0.6648, 0.6178], ["Si", 0.8363, 0.1647, 0.6189], ["C", 0.1634, 0.6655, 0.6039], ["C", 0.3309, 0.0007, 0.6049], ["C", 0.168, 0.167, 0.6038], ["C", 0.3323, 0.4993, 0.6051], ["C", 0.5014, 0.8347, 0.605], ["C", 0.5033, 0.3365, 0.6039], ["C", 0.6641, 0.667, 0.6056], ["C", 0.8327, 0.9962, 0.6055], ["C", 0.6675, 0.1646, 0.6045], ["C", 0.8336, 0.499, 0.6043], ["C", 0.9972, 0.8296, 0.6031], ["C", 0.0, 0.333, 0.6044], ["Si", 0.1657, 0.6664, 0.5614], ["Si", 0.3328, 0.0002, 0.562], ["Si", 0.1668, 0.1667, 0.5615], ["Si", 0.3333, 0.4996, 0.5618], ["Si", 0.5012, 0.8341, 0.5621], ["Si", 0.5006, 0.3341, 0.5615], ["Si", 0.6661, 0.6673, 0.5623], ["Si", 0.8324, 0.9987, 0.5625], ["Si", 0.6667, 0.166, 0.5618], ["Si", 0.8336, 0.4999, 0.5616], ["Si", 0.9995, 0.8328, 0.5612], ["Si", 0.9998, 0.3331, 0.5617], ["C", 0.1667, 0.5, 0.5476], ["C", 0.3333, 0.8333, 0.5476], ["C", 0.1667, 1.0, 0.5476], ["C", 0.3333, 0.3333, 0.5476], ["C", 0.5, 0.6667, 0.5476], ["C", 0.5, 0.1667, 0.5476], ["C", 0.6667, 0.5, 0.5476], ["C", 0.8333, 0.8333, 0.5476], ["C", 0.6667, 1.0, 0.5476], ["C", 0.8333, 0.3333, 0.5476], ["C", 0.0, 0.6667, 0.5476], ["C", 0.0, 0.1667, 0.5476], ["Si", 0.1667, 0.5, 0.5048], ["Si", 0.3333, 0.8333, 0.5048], ["Si", 0.1667, 1.0, 0.5048], ["Si", 0.3333, 0.3333, 0.5048], ["Si", 0.5, 0.6667, 0.5048], ["Si", 0.5, 0.1667, 0.5048], ["Si", 0.6667, 0.5, 0.5048], ["Si", 0.8333, 0.8333, 0.5048], ["Si", 0.6667, 1.0, 0.5048], ["Si", 0.8333, 0.3333, 0.5048], ["Si", 0.0, 0.6667, 0.5048], ["Si", 0.0, 0.1667, 0.5048], ["C", 0.1667, 0.6667, 0.4906], ["C", 0.3333, 0.0, 0.4906], ["C", 0.1667, 0.1667, 0.4906], ["C", 0.3333, 0.5, 0.4906], ["C", 0.5, 0.8333, 0.4906], ["C", 0.5, 0.3333, 0.4906], ["C", 0.6667, 0.6667, 0.4906], ["C", 0.8333, 0.0, 0.4906], ["C", 0.6667, 0.1667, 0.4906], ["C", 0.8333, 0.5, 0.4906], ["C", 0.0, 0.8333, 0.4906], ["C", 0.0, 0.3333, 0.4906], ["Si", 0.1667, 0.6667, 0.448], ["Si", 0.3333, 0.0, 0.448], ["Si", 0.1667, 0.1667, 0.448], ["Si", 0.3333, 0.5, 0.448], ["Si", 0.5, 0.8333, 0.448], ["Si", 0.5, 0.3333, 0.448], ["Si", 0.6667, 0.6667, 0.448], ["Si", 0.8333, 0.0, 0.448], ["Si", 0.6667, 0.1667, 0.448], ["Si", 0.8333, 0.5, 0.448], ["Si", 0.0, 0.8333, 0.448], ["Si", 0.0, 0.3333, 0.448], ["C", 1.0, 0.5, 0.4339], ["C", 0.1667, 0.8333, 0.4339], ["C", 0.0, 0.0, 0.4339], ["C", 0.1667, 0.3333, 0.4339], ["C", 0.3333, 0.6667, 0.4339], ["C", 0.3333, 0.1667, 0.4339], ["C", 0.5, 0.5, 0.4339], ["C", 0.6667, 0.8333, 0.4339], ["C", 0.5, 1.0, 0.4339], ["C", 0.6667, 0.3333, 0.4339], ["C", 0.8333, 0.6667, 0.4339], ["C", 0.8333, 0.1667, 0.4339], ["Si", 1.0, 0.5, 0.3912], ["Si", 0.1667, 0.8333, 0.3912], ["Si", 0.0, 0.0, 0.3912], ["Si", 0.1667, 0.3333, 0.3912], ["Si", 0.3333, 0.6667, 0.3912], ["Si", 0.3333, 0.1667, 0.3912], ["Si", 0.5, 0.5, 0.3912], ["Si", 0.6667, 0.8333, 0.3912], ["Si", 0.5, 1.0, 0.3912], ["Si", 0.6667, 0.3333, 0.3912], ["Si", 0.8333, 0.6667, 0.3912], ["Si", 0.8333, 0.1667, 0.3912], ["C", 0.1667, 0.6667, 0.377], ["C", 0.3333, 0.0, 0.377], ["C", 0.1667, 0.1667, 0.377], ["C", 0.3333, 0.5, 0.377], ["C", 0.5, 0.8333, 0.377], ["C", 0.5, 0.3333, 0.377], ["C", 0.6667, 0.6667, 0.377], ["C", 0.8333, 0.0, 0.377], ["C", 0.6667, 0.1667, 0.377], ["C", 0.8333, 0.5, 0.377], ["C", 0.0, 0.8333, 0.377], ["C", 0.0, 0.3333, 0.377], ["H", 0.1667, 0.6667, 0.3528], ["H", 0.3333, 0.0, 0.3528], ["H", 0.1667, 0.1667, 0.3528], ["H", 0.3333, 0.5, 0.3528], ["H", 0.5, 0.8333, 0.3528], ["H", 0.5, 0.3333, 0.3528], ["H", 0.6667, 0.6667, 0.3528], ["H", 0.8333, 0.0, 0.3528], ["H", 0.6667, 0.1667, 0.3528], ["H", 0.8333, 0.5, 0.3528], ["H", 0.0, 0.8333, 0.3528], ["H", 0.0, 0.3333, 0.3528], ["Si", 0.9945, 0.4995, 0.9993], ["Si", 0.1646, 0.8396, 0.9975], ["Si", 0.0047, 0.0113, 0.9999], ["Si", 0.1665, 0.3387, 0.0037], ["Si", 0.3292, 0.6702, 0.9985], ["Si", 0.3358, 0.1713, 0.9996], ["Si", 0.4969, 0.5041, 0.9957], ["Si", 0.6679, 0.8384, 0.0006], ["Si", 0.4981, 0.0003, 0.9998], ["Si", 0.6647, 0.3342, 0.9993], ["Si", 0.8373, 0.6812, 0.9966], ["Si", 0.8315, 0.1658, 0.0007], ["C", 0.1635, 0.6705, 0.0128], ["C", 0.3322, 0.0027, 0.0135], ["C", 0.1714, 0.1732, 0.0149], ["C", 0.3341, 0.5068, 0.0137], ["C", 0.4967, 0.8344, 0.014], ["C", 0.4999, 0.3379, 0.0131], ["C", 0.6655, 0.6686, 0.0129], ["C", 0.8357, 0.0034, 0.0149], ["C", 0.6646, 0.168, 0.0141], ["C", 0.8298, 0.505, 0.0127], ["C", 0.0024, 0.8417, 0.0135], ["C", 0.9976, 0.3345, 0.015], ["Si", 0.1662, 0.6678, 0.0559], ["Si", 0.3328, 0.0001, 0.0563], ["Si", 0.1676, 0.1675, 0.0574], ["Si", 0.3341, 0.5016, 0.0566], ["Si", 0.4989, 0.8331, 0.0565], ["Si", 0.5005, 0.3348, 0.0561], ["Si", 0.6665, 0.6661, 0.0557], ["Si", 0.8339, 0.0001, 0.057], ["Si", 0.6661, 0.1669, 0.0567], ["Si", 0.8322, 0.5014, 0.0558], ["Si", 0.0001, 0.8342, 0.0561], ["Si", 0.9998, 0.3337, 0.0573], ["C", 0.1667, 0.5, 0.0709], ["C", 0.3333, 0.8333, 0.0709], ["C", 0.1667, 1.0, 0.0709], ["C", 0.3333, 0.3333, 0.0709], ["C", 0.5, 0.6667, 0.0709], ["C", 0.5, 0.1667, 0.0709], ["C", 0.6667, 0.5, 0.0709], ["C", 0.8333, 0.8333, 0.0709], ["C", 0.6667, 1.0, 0.0709], ["C", 0.8333, 0.3333, 0.0709], ["C", 0.0, 0.6667, 0.0709], ["C", 0.0, 0.1667, 0.0709], ["Si", 0.1667, 0.5, 0.1137], ["Si", 0.3333, 0.8333, 0.1137], ["Si", 0.1667, 1.0, 0.1137], ["Si", 0.3333, 0.3333, 0.1137], ["Si", 0.5, 0.6667, 0.1137], ["Si", 0.5, 0.1667, 0.1137], ["Si", 0.6667, 0.5, 0.1137], ["Si", 0.8333, 0.8333, 0.1137], ["Si", 0.6667, 1.0, 0.1137], ["Si", 0.8333, 0.3333, 0.1137], ["Si", 0.0, 0.6667, 0.1137], ["Si", 0.0, 0.1667, 0.1137], ["C", 0.1667, 0.6667, 0.1279], ["C", 0.3333, 0.0, 0.1279], ["C", 0.1667, 0.1667, 0.1279], ["C", 0.3333, 0.5, 0.1279], ["C", 0.5, 0.8333, 0.1279], ["C", 0.5, 0.3333, 0.1279], ["C", 0.6667, 0.6667, 0.1279], ["C", 0.8333, 0.0, 0.1279], ["C", 0.6667, 0.1667, 0.1279], ["C", 0.8333, 0.5, 0.1279], ["C", 0.0, 0.8333, 0.1279], ["C", 0.0, 0.3333, 0.1279], ["Si", 0.1667, 0.6667, 0.1705], ["Si", 0.3333, 0.0, 0.1705], ["Si", 0.1667, 0.1667, 0.1705], ["Si", 0.3333, 0.5, 0.1705], ["Si", 0.5, 0.8333, 0.1705], ["Si", 0.5, 0.3333, 0.1705], ["Si", 0.6667, 0.6667, 0.1705], ["Si", 0.8333, 0.0, 0.1705], ["Si", 0.6667, 0.1667, 0.1705], ["Si", 0.8333, 0.5, 0.1705], ["Si", 0.0, 0.8333, 0.1705], ["Si", 0.0, 0.3333, 0.1705], ["C", 1.0, 0.5, 0.1846], ["C", 0.1667, 0.8333, 0.1846], ["C", 0.0, 0.0, 0.1846], ["C", 0.1667, 0.3333, 0.1846], ["C", 0.3333, 0.6667, 0.1846], ["C", 0.3333, 0.1667, 0.1846], ["C", 0.5, 0.5, 0.1846], ["C", 0.6667, 0.8333, 0.1846], ["C", 0.5, 1.0, 0.1846], ["C", 0.6667, 0.3333, 0.1846], ["C", 0.8333, 0.6667, 0.1846], ["C", 0.8333, 0.1667, 0.1846], ["Si", 1.0, 0.5, 0.2273], ["Si", 0.1667, 0.8333, 0.2273], ["Si", 0.0, 0.0, 0.2273], ["Si", 0.1667, 0.3333, 0.2273], ["Si", 0.3333, 0.6667, 0.2273], ["Si", 0.3333, 0.1667, 0.2273], ["Si", 0.5, 0.5, 0.2273], ["Si", 0.6667, 0.8333, 0.2273], ["Si", 0.5, 1.0, 0.2273], ["Si", 0.6667, 0.3333, 0.2273], ["Si", 0.8333, 0.6667, 0.2273], ["Si", 0.8333, 0.1667, 0.2273], ["C", 0.1667, 0.6667, 0.2415], ["C", 0.3333, 0.0, 0.2415], ["C", 0.1667, 0.1667, 0.2415], ["C", 0.3333, 0.5, 0.2415], ["C", 0.5, 0.8333, 0.2415], ["C", 0.5, 0.3333, 0.2415], ["C", 0.6667, 0.6667, 0.2415], ["C", 0.8333, 0.0, 0.2415], ["C", 0.6667, 0.1667, 0.2415], ["C", 0.8333, 0.5, 0.2415], ["C", 0.0, 0.8333, 0.2415], ["C", 0.0, 0.3333, 0.2415], ["H", 0.1667, 0.6667, 0.2657], ["H", 0.3333, 0.0, 0.2657], ["H", 0.1667, 0.1667, 0.2657], ["H", 0.3333, 0.5, 0.2657], ["H", 0.5, 0.8333, 0.2657], ["H", 0.5, 0.3333, 0.2657], ["H", 0.6667, 0.6667, 0.2657], ["H", 0.8333, 0.0, 0.2657], ["H", 0.6667, 0.1667, 0.2657], ["H", 0.8333, 0.5, 0.2657], ["H", 0.0, 0.8333, 0.2657], ["H", 0.0, 0.3333, 0.2657], ["O", 0.341, 0.1737, 0.9619], ["O", 0.4436, 0.6544, 0.7115], ["Zr", 0.0489, 0.8861, 0.806], ["O", 0.1363, 0.1769, 0.7185], ["N", 0.0608, 0.3376, 0.9147], ["O", 0.8498, 0.8786, 0.8192], ["Zr", 0.7637, 0.5376, 0.7506], ["O", 0.6431, 0.6464, 0.9019], ["Zr", 0.8737, 0.3114, 0.9331], ["O", 0.1677, 0.9206, 0.7123], ["O", 0.2682, 0.3669, 0.7619], ["N", 0.4087, 0.3476, 0.8357], ["N", 0.9469, 0.6249, 0.7139], ["Zr", 0.3195, 0.5208, 0.6773], ["O", 0.8623, 0.4873, 0.9068], ["O", 0.8729, 0.9094, 0.7059], ["O", 0.1516, 0.8288, 0.6549], ["O", 0.5143, 0.8454, 0.8915], ["N", 0.6492, 0.5463, 0.787], ["O", 0.665, 0.1814, 0.9085], ["O", 0.3235, 0.6706, 0.9609], ["O", 0.4585, 0.2209, 0.7838], ["O", 0.6523, 0.3174, 0.961], ["Zr", 0.7105, 0.1784, 0.7541], ["Sm", 0.917, 0.1234, 0.8199], ["N", 0.8486, 0.1686, 0.6579], ["O", 0.336, 0.5185, 0.8853], ["N", 0.1535, 0.6426, 0.8815], ["O", 0.2272, 0.5431, 0.8307], ["O", 0.6582, 0.7913, 0.7539], ["Zr", 0.2978, 0.1444, 0.8718], ["O", 0.6114, 0.5036, 0.7181], ["O", 0.1665, 0.4744, 0.7096], ["Zr", 0.9381, 0.6064, 0.869], ["O", 0.1194, 0.2583, 0.8455], ["O", 0.4898, 0.0025, 0.9624], ["O", 0.4434, 0.1676, 0.7111], ["Zr", 0.9696, 0.805, 0.6843], ["N", 0.0222, 0.9943, 0.6559], ["Sm", 0.6946, 0.5191, 0.9345], ["Zr", 0.0003, 0.1299, 0.6827], ["O", 0.5564, 0.6848, 0.8433], ["O", 0.8322, 0.1105, 0.7733], ["O", 0.417, 0.6091, 0.7896], ["Zr", 0.3167, 0.5746, 0.7503], ["Zr", 0.6048, 0.3735, 0.8156], ["Zr", 0.5836, 0.0508, 0.8715], ["Zr", 0.3207, 0.0159, 0.677], ["O", 0.1625, 0.3254, 0.6559], ["Zr", 0.0386, 0.2216, 0.7539], ["O", 0.5517, 0.1754, 0.8386], ["O", 0.9977, 0.4955, 0.6561], ["O", 0.6547, 0.8264, 0.6599], ["Sm", 0.2861, 0.1395, 0.7498], ["O", 0.4249, 0.893, 0.8375], ["N", 0.2224, 0.9346, 0.7766], ["N", 0.8523, 0.7124, 0.9582], ["O", 0.3204, 0.6684, 0.6534], ["Zr", 0.5111, 0.4975, 0.8709], ["O", 0.4883, 0.4924, 0.6573], ["O", 0.8288, 0.165, 0.9646], ["O", 0.7068, 0.5103, 0.8523], ["O", 0.0128, 0.6843, 0.8226], ["O", 0.3892, 0.0403, 0.8936], ["Zr", 0.9607, 0.4509, 0.6995], ["O", 0.6682, 0.854, 0.9648], ["Zr", 0.2714, 0.3975, 0.8117], ["O", 0.0551, 0.3389, 0.7931], ["O", 0.2174, 0.0097, 0.8349], ["Zr", 0.0052, 0.502, 0.8018], ["Sm", 0.2459, 0.2975, 0.9353], ["O", 0.9365, 0.4101, 0.8446], ["Zr", 0.5457, 0.355, 0.686], ["N", 0.4803, 0.4988, 0.9572], ["Sm", 0.1366, 0.6568, 0.9349], ["Zr", 0.4052, 0.0223, 0.8054], ["Zr", 0.1018, 0.4138, 0.8731], ["Zr", 0.6388, 0.7198, 0.7968], ["O", 0.5443, 0.0241, 0.7752], ["N", 0.3575, 0.1969, 0.6571], ["O", 0.0331, 0.0472, 0.9637], ["Zr", 0.3542, 0.71, 0.8615], ["O", 0.8318, 0.6647, 0.6546], ["O", 0.8328, 0.943, 0.9124], ["O", 0.9339, 0.7368, 0.7682], ["O", 0.6726, 0.3286, 0.6547], ["O", 0.9463, 0.7877, 0.885], ["Sm", 0.5242, 0.7186, 0.9338], ["Zr", 0.112, 0.7645, 0.7464], ["O", 0.6408, 0.0085, 0.7164], ["O", 0.7285, 0.3208, 0.7109], ["Zr", 0.9672, 0.8984, 0.93], ["O", 0.9117, 0.2411, 0.7205], ["N", 0.98, 0.4815, 0.9618], ["Zr", 0.6754, 0.1411, 0.6808], ["N", 0.158, 0.614, 0.7634], ["N", 0.4922, 0.0035, 0.6578], ["O", 0.7527, 0.0432, 0.8541], ["O", 0.4471, 0.3207, 0.9013], ["Sm", 0.7634, 0.8405, 0.8708], ["O", 0.077, 0.0902, 0.7826], ["Zr", 0.6563, 0.8309, 0.7102], ["O", 0.1639, 0.8445, 0.9602], ["O", 0.158, 0.0989, 0.9039], ["N", 0.8011, 0.3893, 0.777], ["Zr", 0.4823, 0.1385, 0.9345]]}, "structure_after_r2scan": {"lattice_angstrom": [[9.228, 5.328, 0.0], [-9.228, 5.328, 0.0], [0.0, 0.0, 44.307]], "sites_fractional": [["Si", 0.0011, 0.4983, 0.6179], ["Si", 0.1605, 0.8284, 0.6168], ["Si", 0.9992, 0.9928, 0.6194], ["Si", 0.1634, 0.3277, 0.6162], ["Si", 0.3323, 0.6725, 0.6163], ["Si", 0.3351, 0.1725, 0.619], ["Si", 0.5011, 0.4985, 0.6184], ["Si", 0.665, 0.8314, 0.6227], ["Si", 0.4991, 0.998, 0.6186], ["Si", 0.6694, 0.3307, 0.6175], ["Si", 0.831, 0.6622, 0.6183], ["Si", 0.8368, 0.1659, 0.6196], ["C", 0.1644, 0.6653, 0.603], ["C", 0.3309, 0.9995, 0.605], ["C", 0.1654, 0.1633, 0.6039], ["C", 0.3329, 0.4999, 0.6052], ["C", 0.5025, 0.8339, 0.6045], ["C", 0.5034, 0.3348, 0.6041], ["C", 0.6653, 0.6664, 0.6057], ["C", 0.8322, 0.9964, 0.606], ["C", 0.6681, 0.1644, 0.6045], ["C", 0.8339, 0.4977, 0.6042], ["C", 0.996, 0.8283, 0.6034], ["C", 0.9998, 0.3319, 0.6037], ["Si", 0.1659, 0.6665, 0.561], ["Si", 0.3327, 0.0001, 0.562], ["Si", 0.166, 0.1653, 0.5616], ["Si", 0.3335, 0.5, 0.5616], ["Si", 0.5015, 0.834, 0.5619], ["Si", 0.5008, 0.3337, 0.5616], ["Si", 0.6665, 0.6672, 0.5623], ["Si", 0.8325, 0.9988, 0.5627], ["Si", 0.6671, 0.166, 0.5618], ["Si", 0.8335, 0.4996, 0.5616], ["Si", 0.999, 0.8326, 0.5614], ["Si", 0.9993, 0.3325, 0.5614], ["C", 0.1667, 0.5, 0.5476], ["C", 0.3333, 0.8333, 0.5476], ["C", 0.1667, 1.0, 0.5476], ["C", 0.3333, 0.3333, 0.5476], ["C", 0.5, 0.6667, 0.5476], ["C", 0.5, 0.1667, 0.5476], ["C", 0.6667, 0.5, 0.5476], ["C", 0.8333, 0.8333, 0.5476], ["C", 0.6667, 1.0, 0.5476], ["C", 0.8333, 0.3333, 0.5476], ["C", 0.0, 0.6667, 0.5476], ["C", 0.0, 0.1667, 0.5476], ["Si", 0.1667, 0.5, 0.5048], ["Si", 0.3333, 0.8333, 0.5048], ["Si", 0.1667, 1.0, 0.5048], ["Si", 0.3333, 0.3333, 0.5048], ["Si", 0.5, 0.6667, 0.5048], ["Si", 0.5, 0.1667, 0.5048], ["Si", 0.6667, 0.5, 0.5048], ["Si", 0.8333, 0.8333, 0.5048], ["Si", 0.6667, 1.0, 0.5048], ["Si", 0.8333, 0.3333, 0.5048], ["Si", 0.0, 0.6667, 0.5048], ["Si", 0.0, 0.1667, 0.5048], ["C", 0.1667, 0.6667, 0.4906], ["C", 0.3333, 0.0, 0.4906], ["C", 0.1667, 0.1667, 0.4906], ["C", 0.3333, 0.5, 0.4906], ["C", 0.5, 0.8333, 0.4906], ["C", 0.5, 0.3333, 0.4906], ["C", 0.6667, 0.6667, 0.4906], ["C", 0.8333, 0.0, 0.4906], ["C", 0.6667, 0.1667, 0.4906], ["C", 0.8333, 0.5, 0.4906], ["C", 0.0, 0.8333, 0.4906], ["C", 0.0, 0.3333, 0.4906], ["Si", 0.1667, 0.6667, 0.448], ["Si", 0.3333, 0.0, 0.448], ["Si", 0.1667, 0.1667, 0.448], ["Si", 0.3333, 0.5, 0.448], ["Si", 0.5, 0.8333, 0.448], ["Si", 0.5, 0.3333, 0.448], ["Si", 0.6667, 0.6667, 0.448], ["Si", 0.8333, 0.0, 0.448], ["Si", 0.6667, 0.1667, 0.448], ["Si", 0.8333, 0.5, 0.448], ["Si", 0.0, 0.8333, 0.448], ["Si", 0.0, 0.3333, 0.448], ["C", 1.0, 0.5, 0.4339], ["C", 0.1667, 0.8333, 0.4339], ["C", 0.0, 0.0, 0.4339], ["C", 0.1667, 0.3333, 0.4339], ["C", 0.3333, 0.6667, 0.4339], ["C", 0.3333, 0.1667, 0.4339], ["C", 0.5, 0.5, 0.4339], ["C", 0.6667, 0.8333, 0.4339], ["C", 0.5, 1.0, 0.4339], ["C", 0.6667, 0.3333, 0.4339], ["C", 0.8333, 0.6667, 0.4339], ["C", 0.8333, 0.1667, 0.4339], ["Si", 1.0, 0.5, 0.3912], ["Si", 0.1667, 0.8333, 0.3912], ["Si", 0.0, 0.0, 0.3912], ["Si", 0.1667, 0.3333, 0.3912], ["Si", 0.3333, 0.6667, 0.3912], ["Si", 0.3333, 0.1667, 0.3912], ["Si", 0.5, 0.5, 0.3912], ["Si", 0.6667, 0.8333, 0.3912], ["Si", 0.5, 1.0, 0.3912], ["Si", 0.6667, 0.3333, 0.3912], ["Si", 0.8333, 0.6667, 0.3912], ["Si", 0.8333, 0.1667, 0.3912], ["C", 0.1667, 0.6667, 0.377], ["C", 0.3333, 0.0, 0.377], ["C", 0.1667, 0.1667, 0.377], ["C", 0.3333, 0.5, 0.377], ["C", 0.5, 0.8333, 0.377], ["C", 0.5, 0.3333, 0.377], ["C", 0.6667, 0.6667, 0.377], ["C", 0.8333, 0.0, 0.377], ["C", 0.6667, 0.1667, 0.377], ["C", 0.8333, 0.5, 0.377], ["C", 0.0, 0.8333, 0.377], ["C", 0.0, 0.3333, 0.377], ["H", 0.1667, 0.6667, 0.3528], ["H", 0.3333, 0.0, 0.3528], ["H", 0.1667, 0.1667, 0.3528], ["H", 0.3333, 0.5, 0.3528], ["H", 0.5, 0.8333, 0.3528], ["H", 0.5, 0.3333, 0.3528], ["H", 0.6667, 0.6667, 0.3528], ["H", 0.8333, 0.0, 0.3528], ["H", 0.6667, 0.1667, 0.3528], ["H", 0.8333, 0.5, 0.3528], ["H", 0.0, 0.8333, 0.3528], ["H", 0.0, 0.3333, 0.3528], ["Si", 0.9949, 0.4975, 0.9987], ["Si", 0.1651, 0.8367, 0.9977], ["Si", 0.0034, 0.0068, 0.0005], ["Si", 0.1661, 0.336, 0.0089], ["Si", 0.3323, 0.6686, 0.9988], ["Si", 0.3387, 0.1678, 0.9994], ["Si", 0.5016, 0.4998, 0.9962], ["Si", 0.6694, 0.8377, 0.0019], ["Si", 0.4986, 0.997, 0.0004], ["Si", 0.6648, 0.3285, 0.9996], ["Si", 0.8374, 0.6784, 0.9977], ["Si", 0.8316, 0.1614, 0.0015], ["C", 0.1646, 0.6675, 0.0125], ["C", 0.3325, 0.9998, 0.0137], ["C", 0.1725, 0.1711, 0.0145], ["C", 0.3352, 0.5029, 0.0133], ["C", 0.4974, 0.832, 0.0147], ["C", 0.5014, 0.3342, 0.0134], ["C", 0.666, 0.6668, 0.0135], ["C", 0.8374, 0.0017, 0.016], ["C", 0.6657, 0.1644, 0.0145], ["C", 0.8304, 0.5017, 0.0126], ["C", 0.0034, 0.8393, 0.014], ["C", 0.9977, 0.3329, 0.0152], ["Si", 0.1662, 0.6676, 0.0557], ["Si", 0.333, 0.9996, 0.0563], ["Si", 0.1679, 0.1667, 0.0578], ["Si", 0.3347, 0.5014, 0.0571], ["Si", 0.4988, 0.833, 0.0568], ["Si", 0.501, 0.334, 0.0561], ["Si", 0.6668, 0.6657, 0.0559], ["Si", 0.8339, 0.9995, 0.0574], ["Si", 0.6658, 0.1658, 0.0568], ["Si", 0.8323, 0.5009, 0.0557], ["Si", 0.0, 0.8337, 0.0563], ["Si", 0.999, 0.3334, 0.0579], ["C", 0.1667, 0.5, 0.0709], ["C", 0.3333, 0.8333, 0.0709], ["C", 0.1667, 1.0, 0.0709], ["C", 0.3333, 0.3333, 0.0709], ["C", 0.5, 0.6667, 0.0709], ["C", 0.5, 0.1667, 0.0709], ["C", 0.6667, 0.5, 0.0709], ["C", 0.8333, 0.8333, 0.0709], ["C", 0.6667, 1.0, 0.0709], ["C", 0.8333, 0.3333, 0.0709], ["C", 0.0, 0.6667, 0.0709], ["C", 0.0, 0.1667, 0.0709], ["Si", 0.1667, 0.5, 0.1137], ["Si", 0.3333, 0.8333, 0.1137], ["Si", 0.1667, 1.0, 0.1137], ["Si", 0.3333, 0.3333, 0.1137], ["Si", 0.5, 0.6667, 0.1137], ["Si", 0.5, 0.1667, 0.1137], ["Si", 0.6667, 0.5, 0.1137], ["Si", 0.8333, 0.8333, 0.1137], ["Si", 0.6667, 1.0, 0.1137], ["Si", 0.8333, 0.3333, 0.1137], ["Si", 0.0, 0.6667, 0.1137], ["Si", 0.0, 0.1667, 0.1137], ["C", 0.1667, 0.6667, 0.1279], ["C", 0.3333, 0.0, 0.1279], ["C", 0.1667, 0.1667, 0.1279], ["C", 0.3333, 0.5, 0.1279], ["C", 0.5, 0.8333, 0.1279], ["C", 0.5, 0.3333, 0.1279], ["C", 0.6667, 0.6667, 0.1279], ["C", 0.8333, 0.0, 0.1279], ["C", 0.6667, 0.1667, 0.1279], ["C", 0.8333, 0.5, 0.1279], ["C", 0.0, 0.8333, 0.1279], ["C", 0.0, 0.3333, 0.1279], ["Si", 0.1667, 0.6667, 0.1705], ["Si", 0.3333, 0.0, 0.1705], ["Si", 0.1667, 0.1667, 0.1705], ["Si", 0.3333, 0.5, 0.1705], ["Si", 0.5, 0.8333, 0.1705], ["Si", 0.5, 0.3333, 0.1705], ["Si", 0.6667, 0.6667, 0.1705], ["Si", 0.8333, 0.0, 0.1705], ["Si", 0.6667, 0.1667, 0.1705], ["Si", 0.8333, 0.5, 0.1705], ["Si", 0.0, 0.8333, 0.1705], ["Si", 0.0, 0.3333, 0.1705], ["C", 1.0, 0.5, 0.1846], ["C", 0.1667, 0.8333, 0.1846], ["C", 0.0, 0.0, 0.1846], ["C", 0.1667, 0.3333, 0.1846], ["C", 0.3333, 0.6667, 0.1846], ["C", 0.3333, 0.1667, 0.1846], ["C", 0.5, 0.5, 0.1846], ["C", 0.6667, 0.8333, 0.1846], ["C", 0.5, 1.0, 0.1846], ["C", 0.6667, 0.3333, 0.1846], ["C", 0.8333, 0.6667, 0.1846], ["C", 0.8333, 0.1667, 0.1846], ["Si", 1.0, 0.5, 0.2273], ["Si", 0.1667, 0.8333, 0.2273], ["Si", 0.0, 0.0, 0.2273], ["Si", 0.1667, 0.3333, 0.2273], ["Si", 0.3333, 0.6667, 0.2273], ["Si", 0.3333, 0.1667, 0.2273], ["Si", 0.5, 0.5, 0.2273], ["Si", 0.6667, 0.8333, 0.2273], ["Si", 0.5, 1.0, 0.2273], ["Si", 0.6667, 0.3333, 0.2273], ["Si", 0.8333, 0.6667, 0.2273], ["Si", 0.8333, 0.1667, 0.2273], ["C", 0.1667, 0.6667, 0.2415], ["C", 0.3333, 0.0, 0.2415], ["C", 0.1667, 0.1667, 0.2415], ["C", 0.3333, 0.5, 0.2415], ["C", 0.5, 0.8333, 0.2415], ["C", 0.5, 0.3333, 0.2415], ["C", 0.6667, 0.6667, 0.2415], ["C", 0.8333, 0.0, 0.2415], ["C", 0.6667, 0.1667, 0.2415], ["C", 0.8333, 0.5, 0.2415], ["C", 0.0, 0.8333, 0.2415], ["C", 0.0, 0.3333, 0.2415], ["H", 0.1667, 0.6667, 0.2657], ["H", 0.3333, 0.0, 0.2657], ["H", 0.1667, 0.1667, 0.2657], ["H", 0.3333, 0.5, 0.2657], ["H", 0.5, 0.8333, 0.2657], ["H", 0.5, 0.3333, 0.2657], ["H", 0.6667, 0.6667, 0.2657], ["H", 0.8333, 0.0, 0.2657], ["H", 0.6667, 0.1667, 0.2657], ["H", 0.8333, 0.5, 0.2657], ["H", 0.0, 0.8333, 0.2657], ["H", 0.0, 0.3333, 0.2657], ["O", 0.3451, 0.166, 0.9619], ["O", 0.4527, 0.6275, 0.7079], ["Zr", 0.0642, 0.8658, 0.8033], ["O", 0.1397, 0.1506, 0.7167], ["N", 0.0676, 0.3208, 0.9147], ["O", 0.8621, 0.855, 0.8167], ["Zr", 0.7805, 0.508, 0.749], ["O", 0.6489, 0.6232, 0.9006], ["Zr", 0.8822, 0.2966, 0.9325], ["O", 0.1828, 0.9031, 0.7117], ["O", 0.2838, 0.3497, 0.7599], ["N", 0.4208, 0.321, 0.835], ["N", 0.9605, 0.6053, 0.7133], ["Zr", 0.3183, 0.5209, 0.6744], ["O", 0.8794, 0.4639, 0.9046], ["O", 0.8533, 0.8436, 0.7112], ["O", 0.1495, 0.8231, 0.654], ["O", 0.5124, 0.8219, 0.8909], ["N", 0.6739, 0.5311, 0.7863], ["O", 0.6709, 0.1615, 0.9095], ["O", 0.333, 0.6657, 0.9615], ["O", 0.4831, 0.2022, 0.7829], ["O", 0.6518, 0.3045, 0.9618], ["Zr", 0.7263, 0.1587, 0.7544], ["Sm", 0.9181, 0.1016, 0.8192], ["N", 0.8509, 0.1761, 0.6588], ["O", 0.3413, 0.483, 0.8844], ["N", 0.1677, 0.6191, 0.8797], ["O", 0.2314, 0.5127, 0.8297], ["O", 0.5977, 0.745, 0.7543], ["Zr", 0.3084, 0.1217, 0.8698], ["O", 0.6116, 0.4738, 0.7199], ["O", 0.1707, 0.4654, 0.7071], ["Zr", 0.9554, 0.5866, 0.8675], ["O", 0.1278, 0.2312, 0.8452], ["O", 0.4894, 0.9956, 0.9632], ["O", 0.4643, 0.1538, 0.7071], ["Zr", 0.9717, 0.7859, 0.6854], ["N", 0.0049, 0.981, 0.658], ["Sm", 0.7201, 0.5105, 0.9337], ["Zr", 0.0208, 0.1476, 0.6808], ["O", 0.5702, 0.6642, 0.8429], ["O", 0.8479, 0.0827, 0.7703], ["O", 0.4269, 0.5664, 0.7935], ["Zr", 0.3613, 0.5704, 0.7517], ["Zr", 0.6273, 0.3547, 0.8143], ["Zr", 0.5892, 0.028, 0.8725], ["Zr", 0.321, 0.0065, 0.6751], ["O", 0.1629, 0.3221, 0.6541], ["Zr", 0.0544, 0.2037, 0.7526], ["O", 0.5603, 0.1536, 0.8393], ["O", 0.009, 0.4975, 0.6546], ["O", 0.6558, 0.8247, 0.6599], ["Sm", 0.305, 0.1228, 0.7481], ["O", 0.4346, 0.8694, 0.8369], ["N", 0.2418, 0.9139, 0.7753], ["N", 0.8539, 0.7095, 0.9595], ["O", 0.3248, 0.6791, 0.6532], ["Zr", 0.5235, 0.4741, 0.8694], ["O", 0.4898, 0.4885, 0.6565], ["O", 0.8368, 0.1604, 0.9656], ["O", 0.7214, 0.4921, 0.8517], ["O", 0.0313, 0.6677, 0.8229], ["O", 0.3958, 0.0196, 0.8939], ["Zr", 0.9655, 0.4292, 0.6966], ["O", 0.6776, 0.8629, 0.9667], ["Zr", 0.2762, 0.3615, 0.8105], ["O", 0.0647, 0.316, 0.7919], ["O", 0.2249, 0.9826, 0.8341], ["Zr", 0.0342, 0.4903, 0.8015], ["Sm", 0.2719, 0.3019, 0.9313], ["O", 0.9488, 0.3899, 0.8436], ["Zr", 0.5425, 0.3505, 0.6839], ["N", 0.491, 0.4925, 0.9579], ["Sm", 0.1476, 0.6518, 0.9331], ["Zr", 0.4213, 0.0019, 0.8052], ["Zr", 0.1103, 0.3903, 0.8723], ["Zr", 0.6468, 0.6945, 0.7966], ["O", 0.5698, 0.0057, 0.778], ["N", 0.3495, 0.1914, 0.6575], ["O", 0.0348, 0.0404, 0.9645], ["Zr", 0.366, 0.685, 0.8594], ["O", 0.83, 0.6548, 0.6551], ["O", 0.8337, 0.9135, 0.9142], ["O", 0.959, 0.7046, 0.768], ["O", 0.6757, 0.3262, 0.6554], ["O", 0.9631, 0.7583, 0.8898], ["Sm", 0.5479, 0.7177, 0.9341], ["Zr", 0.1357, 0.741, 0.745], ["O", 0.6475, 0.9926, 0.7162], ["O", 0.7457, 0.3074, 0.7143], ["Zr", 0.9844, 0.8906, 0.9321], ["O", 0.9282, 0.2211, 0.719], ["N", 0.98, 0.4753, 0.9611], ["Zr", 0.6699, 0.1288, 0.6824], ["N", 0.1949, 0.6035, 0.7647], ["N", 0.4947, 0.9994, 0.6571], ["O", 0.7601, 0.0206, 0.8563], ["O", 0.4607, 0.3005, 0.9011], ["Sm", 0.7853, 0.8178, 0.8702], ["O", 0.0995, 0.0761, 0.7822], ["Zr", 0.655, 0.8096, 0.7088], ["O", 0.1614, 0.8403, 0.9604], ["O", 0.1706, 0.0828, 0.9024], ["N", 0.8171, 0.3663, 0.7782], ["Zr", 0.4872, 0.1301, 0.934]]}, "definitions": "The barrier for holes is the channel's valence edge less the insulator's, and that for electrons is the insulator's conduction edge less the channel's. By our own rule, the glass's valence edge passes over one filled level for every 20 anions, which in oxides usually puts it 0.2 to 0.7 eV under the highest, and with nitrogen can put it further. Its conduction edge passes over up to as many empty levels that are spread over fewer than ten atoms.", "run_times": ["r²SCAN and HSE06 on the channel's crystal in our DFT code (8 atoms): 8 s on 16 vCPUs (Intel Xeon).", "melt, quench and vibrations of the glass with PET-MAD, 6 runs (101 atoms): 1,404 to 2,249 s each on 4 vCPUs (AMD EPYC, Intel Xeon).", "r²SCAN relaxation of the glass in our DFT code, 6 runs (101 atoms): 191 to 884 s each on 16 vCPUs (AMD EPYC, Intel Xeon).", "levels of the glass in our DFT code, once with HSE06 and twice with dielectric-dependent PBE0, 6 runs (101 atoms): 217 to 870 s each on 16 vCPUs (AMD EPYC, Intel Xeon).", "melt and quench of the insulator on the channel with PET-MAD, 10 runs (274 atoms): 856 to 3,423 s each on 16 vCPUs (AMD EPYC, Intel Xeon).", "r²SCAN relaxation of the stack in our DFT code, 10 runs (370 atoms): 209 to 352 s each on 16 vCPUs (AMD EPYC)."]}